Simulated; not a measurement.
{"formula": "MoF5", "space_group": "C2/m", "property": "relaxed structure and ground state", "method": {"name": "PBE+U (U = 4.38 eV on Mo)", "program": "dft", "in_general": "The crystal is relaxed with density functional theory in a plane-wave PAW code, using PBE+U, with spin. That is PBE, a GGA functional, with Dudarev's U of 2.4 eV on V, 2.8 eV on Cr, 3.9 eV on Mn, 3.5 eV on Fe, 3.32 eV on Co, 6.2 eV on Ni, 4.38 eV on Mo and 6.2 eV on W. DFT starts from a learned potential's guess (PET-MAD or PET-OMat) where that lies near the starting structure, and from the starting structure too where the guess goes far. A few collinear magnetic orders are tried wherever a moment survives, and the relaxation keeps the starting symmetry unless such an order, or an order of the orbitals, lowers it. All this is at 0 K, for perfectly ordered crystals, without zero-point energy, spin–orbit coupling or long-range dispersion forces. Each U acts on the metal's d orbitals, made orthogonal to its neighbours' orbitals. The values are those that Wang et al. use (2021, Sci. Rep. 11, 15496), but we refitted V's, Cr's and Fe's to measured enthalpies, since theirs act on other orbitals and are too strong on these. With a U the d electrons can settle in several states. So where a magnetic ion's electrons have a choice of orbitals, or a magnet has little or no gap, the DFT code searches for the lowest state within the cell. Where its orbitals have less symmetry than the crystal, the atoms are free to follow.", "caveats": ["The reference energies of O₂, F₂, Cl₂ and each metal with a U, and most values of U, were fitted to measured formation enthalpies, which may have included this crystal's."]}, "caution": "Some of these results are doubtful; see the notes after them.", "structure": {"cell": {"a": 10.442, "b": 14.878, "c": 6.117, "beta": 87.44}, "sites": [["Mo", "4g", 0, 0.198, 0], ["Mo", "4i", 0.2555, 0, 0.7739], ["F", "4i", 0.1539, 0, 0.5383], ["F", "4i", 0.3026, 0, 0.0581], ["F", "8j", 0.0737, 0.1768, 0.2604], ["F", "8j", 0.1155, 0.2846, 0.8977], ["F", "8j", 0.1282, 0.0994, 0.8868], ["F", "8j", 0.133, 0.4105, 0.3249]], "relaxed_in": "PBE+U (U = 4.38 eV on Mo)", "starting_structure": "a calculated one from the Materials Project", "before_relaxation": {"space_group": "C2/m", "cell": {"a": 9.505, "b": 14.109, "c": 5.052, "beta": 96.62}, "sites": [["Mo", "4g", 0, 0.2069, 0], ["Mo", "4i", 0.2596, 0, 0.7422], ["F", "4i", 0.1328, 0, 0.4434], ["F", "4i", 0.3372, 0, 0.0886], ["F", "8j", 0.1055, 0.1878, 0.3192], ["F", "8j", 0.1186, 0.2966, 0.8807], ["F", "8j", 0.1272, 0.1024, 0.8696], ["F", "8j", 0.1272, 0.4053, 0.3667]]}}, "values": {"volume_Å3_per_atom": 19.78, "density_g_per_cm3": 2.67, "formation_energy_eV_per_atom": -2.76, "band_gap_eV": 2.06, "least_direct_gap_eV": 2.07, "magnetic_order": "ferrimagnetic", "net_spin_moment_μB_per_formula_unit": 0.0, "largest_atomic_spin_moment_μB": 0.5}, "notes_on_the_results": {"notes": ["Relaxed MoF₅: space group C2/m, 24 atoms in the primitive cell, 19.78 Å³ per atom, 2.67 g/cm³", "Neighbours: Mo1 and Mo2 have 6 F (4 at 1.83 to 1.85 and 2 at 2.08 to 2.09 Å) [MoF₆ octahedron, uneven bonds, angles 83 to 97°]. F1, F2, F3, F4 and F6 have 1 Mo at 1.83 to 1.85 Å. F5 has 2 Mo at 2.08 and 2.09 Å (180° apart).", "The strongest bonds, judged by their lengths, form separate Mo₄F₂₀ groups, and the shortest contact between those is F–F at 3.23 Å.", "DFT ends in this structure from a learned potential's guess, which lay near the starting structure.", "Formation energy: −2.760 eV per atom, from Mo's fitted energy and F₂'s fitted energy.", "Magnetism: ferrimagnetic, with no net moment. Its opposed Mo moments are equal, as in an antiferromagnet, and it counts as ferrimagnetic only because no symmetry relates their sites. Spins are opposed in all of the Mo1–Mo2 pairs at 4.17 Å and in all at 5.38 Å. The pairs that F bridges at over 140° are Mo–F–Mo at 4.17 Å (180°), all opposed. The moments within atomic spheres, whose radii are about 0.4 of each atom's shortest bond and so grow with it, are Mo1 0.50, Mo2 −0.50, F4 0.04, F6 −0.04 μB.", "No state is clearly lower than this one, of those found from 28 collinear starts. On the structure relaxed from parallel spins, rougher runs with fewer k-points give the states these energies in meV per Mo, by the share of pairs that are opposed: all of Mo1–Mo2 at 4.18 Å, none at 5.38 Å and all of Mo2–Mo2 at 5.98 Å, −14.4; all of Mo1–Mo2 at 4.18 Å, half at 5.38 Å and all of Mo2–Mo2 at 5.98 Å, −14.4; all of Mo1–Mo2 at 4.18 Å, all at 5.38 Å and all of Mo2–Mo2 at 5.98 Å, −14.4; this order (all of Mo1–Mo2 at 4.18 Å, all at 5.38 Å and none of Mo2–Mo2 at 5.98 Å), −14.3; parallel, 0. With each relaxed and with the full k-points, this state lies 14.6 meV per Mo below parallel spins. The list leaves out further states, from −14.4 up.", "Occupations of the d shells' natural orbitals, out of 1 for each spin, with U = 4.38 eV on Mo: Mo1, majority 0.97, 0.34, 0.32, 0.30 × 2 and minority 0.33, 0.30, 0.27, 0.26, 0.21; Mo2, majority 0.97, 0.34, 0.32, 0.30 × 2 and minority 0.33, 0.30, 0.27, 0.26, 0.21.", "These electrons may settle in several states, and this is the lowest that a search found in this cell.", "Band gap (PBE+U): 2.06 eV, from the top of the valence bands at the zone-boundary point k = (0, 1, 0) in the spin of the negative moments to the bottom of the conduction bands at Γ in the other. The least direct gap within one spin is 2.07 eV, at the zone-boundary point k = (0.5, 0.5, 0.5). Here k is in the reciprocal axes of the conventional cell."], "on_the_method": {"caveats": ["Its layers, chains or molecules are all but unbound in this functional, so its volume probably depends on where the relaxation stopped."]}}, "run_times": {"this_calculation": ["PBE+U single point, 19 runs: from 8 s (24 atoms, 16 k-points, light settings) to 24 s (48 atoms, 8 k-points, spin-polarised, light settings) on 4 vCPUs (AMD EPYC), summing to 4.7 min.", "PBE+U single point, 14 runs (spin-polarised, light settings): from 6 s to 29 s (both of those: 48 atoms, 8 k-points) on 16 vCPUs, summing to 2.7 min.", "PBE+U search for the lowest filling of the orbitals, 2 runs (24 atoms, spin-polarised, light settings): 8 s (6 k-points) and 80 s (9 k-points) on 4 vCPUs (AMD EPYC).", "PBE+U relaxation, 8 runs (spin-polarised): from 7 s (24 atoms, 24 k-points, 2 steps) to 1.7 min (48 atoms, 12 k-points, 10 steps) on 16 vCPUs, summing to 4.4 min.", "PBE+U single point with band energies, 2 runs (24 atoms, 90 k-points, spin-polarised): 12 s (bands at 35 k-points) and 21 s (bands at 69 k-points) on 16 vCPUs (AMD EPYC).", "Together these used 2.5 vCPU-hours."]}}